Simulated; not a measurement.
{"property": "hyperfine couplings of a paramagnetic defect, as ESR and ENDOR would see them", "host": "4H-SiC", "formula": "SiC", "defect": "Ga on a site of Si next to Ti on a site of Si", "symbol": "Ga_Si–Ti_Si", "charge": 0, "spin_S": "1/2", "lies_on": "the hexagonal site of Si and the quasi-cubic site of Si", "method": "Every coupling is calculated by DFT, and not measured, in the plane-wave PAW program VASP 6.6.1 (a patched build), with the tensors as in Szász, Hornos, Marsman and Gali (Phys. Rev. B 88, 075202). Each is under its method's name: the screened hybrid HSE06; DD-PBE0, an unscreened hybrid with a share of 1/ε∞ = 0.151 of exact exchange (with ε∞ from r²SCAN in our DFT code); the meta-GGA r²SCAN; or the GGA PBEsol. With less exact exchange a trapped carrier tends to spread further. The cell has 160 sites, on r²SCAN's lattice from our DFT code, with the Γ point alone, a cutoff of 405 eV and the PAW files C, Ga_d_GW, Si_GW and Ti_sv. The starting structure and the spin came from an earlier search over sites, shapes and spins, in r²SCAN and HSE06 in our DFT code. HSE06 relaxed it at that spin, aiming at forces under 0.05 eV/Å. Each method was then made self-consistent at that one structure and spin, from HSE06's orbitals. To show the one k-point's error, which is probably smaller in the hybrids, PBEsol was also run on a 2×2×2 Monkhorst–Pack mesh. The contact term includes VASP's perturbative term for the core's polarisation at C and Ti, which VASP finds with a GGA's potential in every method. It leaves out the frozen core's polarisation at Ga and Si. The calculation is scalar-relativistic, with no spin–orbit coupling, and so has no g shift and no orbital term. It has no vibrations either. Nuclear spins, moments and abundances are from EasySpin's table, after Stone (IAEA INDC(NDS)-0658 and 0650).", "lab_check": "For nuclei other than transition-metal guests' own, the method passed its check against 73 measured couplings of 45 centres: HSE06's median error in a coupling's size was 7%, with 65 within 30%. DD-PBE0's was 7%, r²SCAN's 10% and PBEsol's 19%. HSE06's median error in 16 measured quadrupole couplings' sizes was 8%, and 58 of 71 centres had the point group of their source's model. Signs weren't checked, and many of the measured values were read from abstracts or from others' tables. Another 8 measured centres have no finished calculation.", "known_error": "In tests in HSE06 on a few centres, the largest coupling of the atom with the most spin changed by up to 7% in a cell twice as large (5 centres, in SiC, AlN, Si₃N₄ and HfO₂), by up to 3% with a higher cutoff and finer grids (9 centres), and by under 1% when relaxed further (10). In the first two of those tests, weaker couplings changed by up to 11% and 6%. All of those were at the Γ point. For five more centres in smaller cells of InGaZnO₄, In₂O₃ and ZnO, three of them at a mean-value point, the higher cutoff and finer grids changed none by over 4%. In narrower gaps the spin reaches further, and the errors are larger: for Se⁺ in Si, in PBEsol, 512 sites on a mesh changed the nearest Si's coupling by about 20%, and a weaker one by over a factor of two. Each PAW file was tested on a few small radicals or free ions, against all-electron X2C in PySCF in the same functional, with the coupling's operator by our own code. Each isotope below has VASP's error in a for the worst test with s-like spin, and for the worst with pure p or d spin, whose a comes from polarisation alone, where there was such a test. Those errors are percentages of the all-electron HSE06 value, and a positive one lies on the side away from zero. With p or d spin, much of r²SCAN's and PBEsol's difference from HSE06 in a is this error in the core's treatment, so b and the atoms' spins compare the functionals more fairly. The field gradients weren't tested in that way. Quadrupole couplings of B, Zn, Ga, Ge and In may be somewhat off. Searching 61 defects again, with three times the random moves, found a lower state at 7 of their 183 stable charges (4%).", "definitions": "Couplings are for H = S·A·I, with the state's whole spin S, and include the sign of the isotope's magnetic moment. The isotropic part a is the contact term. The axial part b is half of the dipolar principal value of largest size, so an axial tensor has a + 2b along its axis and a − b across it. At g = 2, 28.0 MHz splits a line by 1 mT. Vzz is the electric field gradient's principal value of largest size, and η is |Vxx − Vyy|/|Vzz|. In the methods other than HSE06, b and Vzz are from the principal values whose axes lie nearest to HSE06's. An atom's spin is the net spin, in electrons, of all the space that is nearer to it than to any other atom, so a vacancy's is shared among its neighbours. The parts by angular momentum are those within its PAW sphere, which misses much of a diffuse orbital and can take in some of a neighbour's. Places are in Å from the defect's middle. They and the axes are in the Cartesian frame of the primitive cell below. A small v is a vacancy.", "notes": ["In HSE06 16% of the net spin lies on the half of the cell's atoms that are furthest from the defect and from its main spins, so its couplings probably depend on the cell's size.", "In PBEsol on the mesh a level is partly filled, or a filled one lies above an empty one, so there the state isn't a gapped ground state at this spin."], "structure_in_HSE06": {"in_words": "One Ga lies on a 4-fold site of Si, with 4 C at 1.98 to 2.05 Å. One Ti lies on a 4-fold site of Si, with 4 C at 1.97 to 2.01 Å. Those two atoms are 3.13 Å apart.", "atoms_as_element_x_y_z_spin": ["Ga 0.76 0.43 1.30 0.03", "Ti -0.76 -0.43 -1.30 0.00", "C -0.88 -0.50 0.67 0.02", "C 0.77 0.45 3.28 0.02", "C -0.76 1.47 -1.90 0.00", "C 0.89 -1.39 -1.90 0.00", "C -2.42 -1.39 -1.90 0.00", "C 2.43 -0.48 0.60 0.18", "C 0.79 2.35 0.59 0.18"]}, "spin_on_all_atoms_by_element": {"HSE06": {"C": 0.94, "Ga": 0.03, "Si": 0.03, "Ti": 0.0}, "DD-PBE0": {"C": 0.93, "Ga": 0.03, "Si": 0.05, "Ti": 0.0}, "r²SCAN": {"C": 0.95, "Ga": 0.02, "Si": 0.03, "Ti": 0.0}, "PBEsol": {"C": 0.9, "Ga": 0.02, "Si": 0.08, "Ti": 0.0}, "PBEsol on the mesh": {"C": 0.88, "Ga": 0.02, "Si": 0.09, "Ti": 0.01}}, "isotopes": {"⁶⁹Ga": {"I": "3/2", "γ/2π_MHz/T": 10.248, "Q_barn": 0.171, "natural_abundance_percent": 60.108, "tests_on_radicals": {"with s-like spin": {"all_electron_a_in_HSE06_MHz": 1783, "VASP's_error_percent": {"HSE06": -1, "r²SCAN": -3, "PBEsol": 0}}, "with pure p spin": {"all_electron_a_in_HSE06_MHz": -310, "VASP's_error_percent": {"HSE06": 22, "r²SCAN": 31, "PBEsol": 5}}, "VASP's_error_in_b_in_HSE06_percent": -2}}, "⁴⁷Ti": {"I": "5/2", "γ/2π_MHz/T": -2.404, "Q_barn": 0.302, "natural_abundance_percent": 7.44, "tests_on_radicals": {"with pure d spin": {"all_electron_a_in_HSE06_MHz": 54.8, "VASP's_error_percent": {"HSE06": 21, "r²SCAN": -7}}, "with s-like spin": {"all_electron_a_in_HSE06_MHz": -40.1, "VASP's_error_percent": {"HSE06": -18, "r²SCAN": 28, "PBEsol": -20}}, "VASP's_error_in_b_in_HSE06_percent": 6}}, "¹³C": {"I": "1/2", "γ/2π_MHz/T": 10.708, "natural_abundance_percent": 1.07, "tests_on_radicals": {"with s-like spin": {"all_electron_a_in_HSE06_MHz": 288, "VASP's_error_percent": {"HSE06": 1, "r²SCAN": 9, "PBEsol": 5}}, "with pure p spin": {"all_electron_a_in_HSE06_MHz": 83.2, "VASP's_error_percent": {"HSE06": 5, "r²SCAN": 40, "PBEsol": 19}}, "VASP's_error_in_b_in_HSE06_percent": 3}}, "²⁹Si": {"I": "1/2", "γ/2π_MHz/T": -8.465, "natural_abundance_percent": 4.6832, "tests_on_radicals": {"with s-like spin": {"all_electron_a_in_HSE06_MHz": -416, "VASP's_error_percent": {"HSE06": 1, "r²SCAN": -5, "PBEsol": 2}}, "with pure p spin": {"all_electron_a_in_HSE06_MHz": -145, "VASP's_error_percent": {"HSE06": 3, "r²SCAN": -15, "PBEsol": 8}}, "VASP's_error_in_b_in_HSE06_percent": -1}}}, "about_the_shells": "No symmetry was imposed on the runs. The approximate point group has those of the crystal's operations that keep the nearby atoms within 0.07 Å (0.2 Å in a flexible network, if its bonds match), and the main spins and their couplings within 15%, in HSE06 or on a mesh if one was run. Spins and tensors are averaged over it, since the supercell and its k-point often have less symmetry than the defect. Where they split like nuclei by more than that, the group found is too low. A shell is the nuclei of one element that lie about as far from the defect's middle and whose principal values match within about 5% of the largest, by symmetry or by chance. Its values are their mean, and its place, neighbours and axis are those of one of them. Only the defect's own atoms, those with the most spin and the most strongly coupled are given, and none that lies nearly as close to the defect's image in the next cell. The values are for one frozen structure, whose spin can be gathered on fewer atoms than ESR finds. A real centre that hops or tunnels between like distortions shows their average, and one on another of the host's sites may differ.", "approximate_point_group": "Cs", "shells": [{"nucleus": "⁶⁹Ga", "count": 1, "role": "the defect's own", "place_Å": "0.76 0.43 1.30", "from_the_nearest_atom_with_the_most_spin_Å": 2.02, "neighbours": "4 C at 1.98 to 2.05 Å", "spin_on_each_atom": {"HSE06": 0.029, "DD-PBE0": 0.026, "r²SCAN": 0.022, "PBEsol": 0.022, "PBEsol on the mesh": 0.024}, "spin_in_its_sphere_in_HSE06": {"s": -0.006, "p": 0.033, "d": 0.014}, "isotropic_a_MHz": {"HSE06": -134, "DD-PBE0": -97.4, "r²SCAN": -80.1, "PBEsol": -38.4, "PBEsol on the mesh": -35.2}, "axial_b_MHz": {"HSE06": 25.7, "DD-PBE0": 21.5, "r²SCAN": 17.9, "PBEsol": 14.8, "PBEsol on the mesh": 12.5}, "principal_values_in_HSE06_MHz": [-161, -159, -83.2], "axis_of_b_in_HSE06": "-0.50 0.87 0.00", "quadrupole_coupling_eQVzz/h_MHz": {"HSE06": 25.0, "DD-PBE0": 21.3, "r²SCAN": 18.4, "PBEsol": 14.9, "PBEsol on the mesh": 14.3}, "η_in_HSE06": 0.36}, {"nucleus": "⁴⁷Ti", "count": 1, "role": "the defect's own", "place_Å": "-0.76 -0.43 -1.30", "from_the_nearest_atom_with_the_most_spin_Å": 3.7, "neighbours": "4 C at 1.97 to 2.01 Å", "spin_on_each_atom": {"HSE06": -0.001, "DD-PBE0": 0.0, "r²SCAN": 0.0, "PBEsol": 0.001, "PBEsol on the mesh": 0.005}, "spin_in_its_sphere_in_HSE06": {"d": -0.001}, "isotropic_a_MHz": {"HSE06": 0.27, "DD-PBE0": 0.24, "r²SCAN": 0.28, "PBEsol": 0.17, "PBEsol on the mesh": -0.48}, "core's_part_of_a_in_HSE06_MHz": -0.06, "axial_b_MHz": {"HSE06": -0.08, "DD-PBE0": -0.09, "r²SCAN": -0.09, "PBEsol": -0.11, "PBEsol on the mesh": -0.03}, "principal_values_in_HSE06_MHz": [0.4, 0.3, 0.11], "axis_of_b_in_HSE06": "-0.50 0.87 0.00", "quadrupole_coupling_eQVzz/h_MHz": {"HSE06": 15.2, "DD-PBE0": 15.1, "r²SCAN": 14.9, "PBEsol": 14.8, "PBEsol on the mesh": 14.7}, "η_in_HSE06": 0.54}, {"nucleus": "¹³C", "count": 2, "role": "the one with the most spin in HSE06", "place_Å": "2.43 -0.48 0.60", "neighbours": "3 Si at 1.85 to 1.88 Å and 1 Ga at 2.02 Å", "spin_on_each_atom": {"HSE06": 0.18, "DD-PBE0": 0.151, "r²SCAN": 0.131, "PBEsol": 0.103, "PBEsol on the mesh": 0.095}, "spin_in_its_sphere_in_HSE06": {"s": 0.005, "p": 0.103}, "isotropic_a_MHz": {"HSE06": 15.2, "DD-PBE0": 11.2, "r²SCAN": 18.7, "PBEsol": 6.78, "PBEsol on the mesh": 6.2}, "core's_part_of_a_in_HSE06_MHz": -21.3, "axial_b_MHz": {"HSE06": 18.3, "DD-PBE0": 15.4, "r²SCAN": 13.5, "PBEsol": 10.3, "PBEsol on the mesh": 8.72}, "principal_values_in_HSE06_MHz": [51.9, -3.21, -2.93], "axis_of_b_in_HSE06": "-0.66 0.74 0.11"}, {"nucleus": "¹³C", "count": 2, "place_Å": "3.86 -3.11 0.64", "from_the_nearest_atom_with_the_most_spin_Å": 3.0, "neighbours": "4 Si at 1.89 to 1.90 Å", "spin_on_each_atom": {"HSE06": 0.084, "DD-PBE0": 0.075, "r²SCAN": 0.068, "PBEsol": 0.058, "PBEsol on the mesh": 0.047}, "spin_in_its_sphere_in_HSE06": {"s": 0.003, "p": 0.052}, "isotropic_a_MHz": {"HSE06": 7.71, "DD-PBE0": 6.02, "r²SCAN": 11.5, "PBEsol": 4.05, "PBEsol on the mesh": 4.41}, "core's_part_of_a_in_HSE06_MHz": -10.9, "axial_b_MHz": {"HSE06": 9.44, "DD-PBE0": 8.42, "r²SCAN": 7.66, "PBEsol": 6.33, "PBEsol on the mesh": 4.47}, "principal_values_in_HSE06_MHz": [26.6, -1.78, -1.67], "axis_of_b_in_HSE06": "-0.57 0.82 0.05"}, {"nucleus": "²⁹Si", "count": 2, "caution": "Some of these results are doubtful; see the notes after them.", "place_Å": "2.31 -2.22 1.29", "from_the_nearest_atom_with_the_most_spin_Å": 1.88, "neighbours": "4 C at 1.88 to 1.90 Å", "spin_on_each_atom": {"HSE06": 0.01, "DD-PBE0": 0.009, "r²SCAN": 0.007, "PBEsol": 0.009, "PBEsol on the mesh": 0.009}, "spin_in_its_sphere_in_HSE06": {"s": -0.002, "p": 0.004, "d": 0.009}, "isotropic_a_MHz": {"HSE06": 21.2, "DD-PBE0": 16.4, "r²SCAN": 14.0, "PBEsol": 7.79, "PBEsol on the mesh": 5.12}, "axial_b_MHz": {"HSE06": -3.07, "DD-PBE0": -2.63, "r²SCAN": -2.16, "PBEsol": -1.87, "PBEsol on the mesh": -1.3}, "principal_values_in_HSE06_MHz": [24.7, 23.8, 15.1], "axis_of_b_in_HSE06": "-0.36 0.92 -0.14", "notes_on_the_results": {"caution": ["Between the one k-point and the mesh, PBEsol differs by over a third in this shell's largest hyperfine coupling, so every method is rough there."]}}, {"nucleus": "²⁹Si", "count": 2, "place_Å": "3.88 0.45 1.28", "from_the_nearest_atom_with_the_most_spin_Å": 1.85, "neighbours": "4 C at 1.85 to 1.90 Å", "spin_on_each_atom": {"HSE06": 0.0, "DD-PBE0": 0.001, "r²SCAN": 0.0, "PBEsol": 0.003, "PBEsol on the mesh": 0.003}, "spin_in_its_sphere_in_HSE06": {"s": -0.002, "p": -0.003, "d": 0.004}, "isotropic_a_MHz": {"HSE06": 13.7, "DD-PBE0": 11.2, "r²SCAN": 11.0, "PBEsol": 6.61, "PBEsol on the mesh": 6.38}, "axial_b_MHz": {"HSE06": -0.2, "DD-PBE0": -0.24, "r²SCAN": -0.27, "PBEsol": -0.31, "PBEsol on the mesh": -0.28}, "principal_values_in_HSE06_MHz": [14.1, 13.7, 13.3]}, {"nucleus": "²⁹Si", "count": 2, "place_Å": "2.36 -0.45 -1.26", "from_the_nearest_atom_with_the_most_spin_Å": 1.86, "neighbours": "4 C at 1.86 to 1.89 Å", "spin_on_each_atom": {"HSE06": -0.001, "DD-PBE0": 0.0, "r²SCAN": 0.0, "PBEsol": 0.002, "PBEsol on the mesh": 0.002}, "spin_in_its_sphere_in_HSE06": {"s": -0.001, "p": -0.003, "d": 0.004}, "isotropic_a_MHz": {"HSE06": 11.6, "DD-PBE0": 9.37, "r²SCAN": 9.21, "PBEsol": 5.49, "PBEsol on the mesh": 5.25}, "axial_b_MHz": {"HSE06": 0.17, "DD-PBE0": 0.16, "r²SCAN": 0.19, "PBEsol": 0.16, "PBEsol on the mesh": 0.16}, "principal_values_in_HSE06_MHz": [12.0, 11.6, 11.3]}, {"nucleus": "¹³C", "count": 2, "place_Å": "5.42 -0.44 0.65", "from_the_nearest_atom_with_the_most_spin_Å": 2.99, "neighbours": "4 Si at 1.87 to 1.89 Å", "spin_on_each_atom": {"HSE06": 0.026, "DD-PBE0": 0.026, "r²SCAN": 0.025, "PBEsol": 0.023, "PBEsol on the mesh": 0.024}, "spin_in_its_sphere_in_HSE06": {"s": 0.001, "p": 0.017}, "isotropic_a_MHz": {"HSE06": 2.27, "DD-PBE0": 1.89, "r²SCAN": 3.91, "PBEsol": 1.39, "PBEsol on the mesh": 1.54}, "core's_part_of_a_in_HSE06_MHz": -3.46, "axial_b_MHz": {"HSE06": 3.02, "DD-PBE0": 2.94, "r²SCAN": 2.87, "PBEsol": 2.54, "PBEsol on the mesh": 2.05}, "principal_values_in_HSE06_MHz": [8.32, -0.91, -0.61], "axis_of_b_in_HSE06": "0.74 -0.66 -0.10"}], "agreement_between_methods": {"about": "Each is against HSE06. The overlap is 1 − Σ|s − s′|/Σ(|s| + |s′|) over all atoms, and is 1 where their spins are the same. The counts and the mean are over the shells above that have a principal value of 5 MHz or more in HSE06, and the mean is of the changes' sizes, in the principal value whose axis lies nearest to that of HSE06's largest.", "DD-PBE0": {"overlap_of_the_atoms'_spins": 0.92, "shells_with_the_same_sign_of_a": "7 of 7", "same_strongest_shell": true, "mean_change_in_the_largest_principal_value_percent": 18}, "r²SCAN": {"overlap_of_the_atoms'_spins": 0.85, "shells_with_the_same_sign_of_a": "7 of 7", "same_strongest_shell": true, "mean_change_in_the_largest_principal_value_percent": 20}, "PBEsol": {"overlap_of_the_atoms'_spins": 0.77, "shells_with_the_same_sign_of_a": "7 of 7", "same_strongest_shell": true, "mean_change_in_the_largest_principal_value_percent": 48}}, "host_crystal": {"space_group": "P6_3mc", "primitive_cell_Å": ["3.0779 0.0000 0.0000", "-1.5390 2.6655 0.0000", "0.0000 0.0000 10.0772"], "supercell_matrix": [[0, 4, 0], [2, -1, -1], [-5, -2, 0]], "nearest_image_Å": 12.3}, "run_times": ["a rough start in PBEsol or PBEsol+U, an HSE06 relaxation, and the couplings in HSE06 and then in the three other methods, and in PBEsol on a mesh, in VASP (160 atoms): 3,761 s on 16 vCPUs (Intel Xeon)."]}